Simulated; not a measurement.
{"formula": "Cs2PdBr2Cl2", "space_group": "Cmmm", "property": "refractive index and optical absorption", "method": {"name": "r²SCAN+rVV10 by independent particles, moved to HSE06's gap, without excitons, local fields, phonons or spin–orbit coupling", "program": "dft", "known_error": "In our tests on 54 crystals with direct gaps over 1.2 eV, it missed the refractive index measured below the gap by 3% on average, while Abbe numbers were about a quarter too high, and absorption near the edge was often only half the measured."}, "notes": ["If this gap lies between the filled and the empty d levels of Pd, excitations within that shell can absorb light far below it.", "The onsets share the error of HSE06's gap. We have no test on such crystals, and in our tests on nine compounds of Pd, Pt or Ir without moments, none an oxide, fluoride or chloride, HSE06 missed the measured gap by 0.3 eV on average, either way.", "Coordinates of k are in the reciprocal axes of the conventional cell.", "The remaining notes are on the crystal's structure and ground state.", "In our tests on compounds of Rh, Ir, Pd, Pt or Au with oxygen or a halogen, the gap in r²SCAN+rVV10 was typically 30 to 50% narrower than HSE06's, which may itself be too wide."], "caution": "Some of these results are doubtful; see the notes after them.", "structure": {"cell": {"a": 10.084, "b": 11.137, "c": 4.718}, "sites": [["Cs", "4e", 0.25, 0.25, 0], ["Pd", "2c", 0.5, 0, 0.5], ["Br", "4h", 0.2559, 0, 0.5], ["Cl", "4j", 0, 0.2918, 0.5]], "relaxed_in": "r²SCAN+rVV10", "starting_structure": "a calculated one, made by putting other elements into a structure from the Materials Project or the Crystallography Open Database and relaxing it with the learned potential PET-OMat"}, "values": {"refractive_index_at_long_wavelengths": 1.74, "electronic_permittivity": 3.03, "refractive_index_at_589_nm": 1.79, "refractive_index_at_589_nm_by_polarisation": {"along a": 1.9, "along b": 1.81, "along c": 1.64}, "birefringence_at_long_wavelengths": 0.217, "birefringence_at_589_nm": 0.267, "abbe_number": 21, "onset_of_direct_absorption_at_1_per_μm_eV": 3.89, "onset_above_band_gap_eV": 0.98, "onset_of_direct_absorption_at_10_per_μm_eV": 4.27, "direct_absorption_at_589_nm_per_μm": 0, "efficiency_of_an_ideal_solar_cell_0.5_μm_thick_by_direct_absorption_percent": 0.6}, "ground_state": {"method": "r²SCAN+rVV10", "program": "dft", "energy_above_hull_meV_per_atom": 15, "magnetic_order": "none"}, "notes_on_the_results": {"notes": ["Every transition is moved up by 1.20 eV, which makes the least direct gap 2.91 eV, as in HSE06. That is also its band gap.", "The transition across r²SCAN+rVV10's least direct gap, at the zone-boundary point k = (0, 1, 0), is forbidden or nearly so: its Kane energy 2|p|²/m is under 0.01 eV. The first transition at that point whose mean Kane energy is 1 eV or more lies 1.53 eV higher.", "Direct absorption that is under 1 per μm, but can still matter in a thick piece, begins at the least direct gap of 2.91 eV.", "Some polarisation reaches 1 per μm at 3.56 eV, and at 5.90 eV all of them do, a spread of 2.34 eV. By axis, it is first reached at 3.92 eV along a, 3.56 eV along b and 5.90 eV along c. In between, the strongest absorption falls back to 0.38 per μm, at 4.94 eV.", "Up to 10 eV, the mean ε₂, smoothed by 0.1 eV, has peaks of 3.3 at 4.5 eV and 3.6 at 5.8 eV.", "Sunlight (AM1.5G) offers 2.4 mA/cm² above the band gap of 2.91 eV, of which a film 500 nm thick on a mirror, with no reflection at its front, absorbs 0.3. With only the radiative loss of a perfect absorber with that gap, a film's efficiency would be 0.6%.", "Spin–orbit coupling, which is left out, narrows the band gap by 0.09 eV, and may move the onsets by as much."]}, "run_times": {"this_property": ["HSE06 single point with band energies (7 atoms, 45 k-points, bands at 5 k-points): 8 s on 16 vCPUs (AMD EPYC).", "r²SCAN+rVV10 single point with independent-particle optics (7 atoms, 64 k-points, 82 bands, k·p interpolation between the k-points): 74 s on 4 vCPUs (AMD EPYC).", "r²SCAN+rVV10 single point with independent-particle optics (7 atoms, 64 k-points, 1 k-point for the optics, 21 empty bands): 16 s on 4 vCPUs (AMD EPYC).", "Together these used 8.1 vCPU-minutes."]}}